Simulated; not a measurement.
{"formula": "Sc3Ru3As2P", "space_group": "P-62m", "property": "surface energy and work function", "of": {"face": "(0 0 0 1)", "terminations": ["Ru3As2, with Sc3P at 1.82 Å beneath it as cut", "Sc3P, with Ru3As2 at 1.82 Å beneath it as cut"]}, "method": {"name": "r²SCAN on a slab", "program": "dft", "known_error": "In our r²SCAN tests, work functions were 0.2 eV too low on average and up to 0.7 (37 faces of 16 crystals), and five elements' mean surface energies within 21% of measurement; compounds' are untested."}, "notes": ["The surface stress is rough: in our test on one face of a metal, it went from 0.8 to 1.9 N/m with the mesh and the thickness.", "The cut breaks 23.2 Sc–Ru (2.97 to 3.02 Å), 15.5 Sc–As (2.73 Å) and 7.7 Ru–P (2.41 Å) bonds per nm², for the two new faces together.", "The slab's two sides differ, so its energy and stress are their means, and any pair of numbers is in the order of the terminations.", "The slab is bare and stoichiometric. A learned potential (PET-OMat) chose its cut and starting positions, from which r²SCAN relaxed it, with its middle held. A reconstruction may have been missed, and no other thickness was tried."], "structure": {"cell": {"a": 6.687, "c": 3.64}, "sites": [["Sc", "3f", 0.4023, 0, 0], ["Ru", "3g", 0.7631, 0, 0.5], ["As", "2d", "1/3", "2/3", 0.5], ["P", "1a", 0, 0, 0]], "relaxed_in": "r²SCAN", "starting_structure": "a calculated one from the Open Quantum Materials Database", "slab": {"atoms": 27, "thickness_A": 10.9, "surface_cell": {"a": 6.69, "b": 6.69, "gamma": 120.0}}}, "values": {"mean_surface_energy_J_per_m2": 2.24, "work_function_eV": [5.1, 3.86], "mean_tensile_surface_stress_averaged_over_directions_N_per_m": 0.7, "outer_atoms_move_out_from_slab_middle_A": [{"Ru": -0.43, "As": 0.17}, {"Sc": -0.02, "P": -0.01}]}, "ground_state": {"method": "r²SCAN", "program": "dft", "energy_above_hull_meV_per_atom": 0, "magnetic_order": "none"}, "run_times": {"this_property": ["The learned potential PET-OMat, first guess at the structure, which DFT may not use (9 atoms): 13 s on 4 vCPUs (AMD EPYC).", "The learned potential PET-OMat, screening and relaxations of candidate slabs, 3 runs (at most 112 atoms): from 20 s (1 face) to 3.9 min (10 faces) on 16 vCPUs, summing to 5.5 min.", "r²SCAN relaxation in a fixed cell, 3 runs (cell with vacuum): from 45 s (45 atoms, 25 k-points, 7 steps) to 77 s (27 atoms, 60 k-points, 6 steps) on 16 vCPUs, summing to 2.9 min.", "r²SCAN single point, 3 runs (cell with vacuum): from 31 s (27 atoms, 81 k-points) to 1.9 min (45 atoms, 64 k-points) on 16 vCPUs (Intel Xeon), summing to 3.4 min.", "r²SCAN single point, 3 runs (9 atoms): from 53 s (1,458 k-points) to 2.9 min (1,620 k-points) on 4 vCPUs (Intel Xeon), summing to 6.5 min.", "Together these used 3.6 vCPU-hours.", "These runs were for 3 cuts of its faces together."]}}